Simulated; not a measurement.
{"formula": "Rb4Y3USe8", "space_group": "R-3m", "property": "electric field gradients and quadrupole couplings", "method": {"name": "r²SCAN+rVV10", "program": "dft", "known_error": "In our tests on 74 crystals, none a known magnet or with a U, 83 quadrupole couplings lay typically 10% from the measured ones, but small ones can be far off, and in four salts with nearly degenerate d orbitals Fe's Mössbauer splittings were mostly 1.6 to 3 times too large."}, "notes": ["The gradients are for atoms at rest. Vzz is the tensor's principal value of largest size. A coupling is the size of eQVzz/h, for the isotope's tabulated quadrupole moment Q (Stone, IAEA, INDC(NDS)-0833, 2021). A site's number counts its element's sites in the structure's order.", "Spin–orbit coupling is left out, which can move the gradients at and beside U. In our tests it moved some heavy elements' by next to nothing, and Bi's in Bi₂Se₃ by over half.", "The gradients are those of the magnetic state, whose order, uneven filling of the orbitals or slight distortion can give a site a gradient or an asymmetry that the structure's symmetry forbids. Where it makes a site's atoms differ, the largest is given. An NQR line leaves out the hyperfine field of that order, which would split it.", "The remaining notes are on the crystal's structure and ground state.", "A partly filled 5f shell has several states in r²SCAN, and a calculation can end in one that is up to 0.1 eV per atom above the lowest, with another gap and another ranking of the magnetic orders.", "The ground state's moments on uranium are the spins alone, without the orbital moments that spin–orbit coupling brings. The real moments on uranium, and their order, may be quite different, or they may vanish.", "r²SCAN puts the filled 5f levels of uranium too high and the empty ones too low, so the real gap may be much wider than r²SCAN's.", "The ground state's two gaps alone don't show whether spin–orbit coupling has inverted the bands.", "With spin–orbit coupling a gap in r²SCAN+rVV10 is usually too narrow, unless the bands are inverted, so it needn't be nearer the real one than the gap without.", "r²SCAN+rVV10 can choose the wrong magnetic order, or give one to a crystal that really has none."], "caution": "The crystal's structure or ground state is in some doubt; see the notes after the results.", "values": {"sites": {"Rb1": {"Vzz_1e21_V_per_m2": -5.72, "asymmetry": 0.0, "Vzz_axis": "along c", "isotope": "87Rb", "quadrupole_coupling_size_MHz": 18.5, "highest_NQR_line_MHz": 9.23}, "Rb2": {"Vzz_1e21_V_per_m2": -5.1, "asymmetry": 0.05, "Vzz_axis": "along c", "isotope": "87Rb", "quadrupole_coupling_size_MHz": 16.5, "highest_NQR_line_MHz": 8.23}, "Y": {"Vzz_1e21_V_per_m2": 1.42, "asymmetry": 0.29}, "U": {"Vzz_1e21_V_per_m2": null}, "Se1": {"Vzz_1e21_V_per_m2": -0.67, "asymmetry": 0.0}, "Se2": {"Vzz_1e21_V_per_m2": -2.41, "asymmetry": 0.33}}}, "structure": {"cell": {"a": 8.462, "c": 23.723}, "sites": [["Rb", "3a", 0, 0, 0], ["Rb", "9e", 0.5, 0, 0], ["Y", "9d", 0.5, 0, 0.5], ["U", "3b", 0, 0, 0.5], ["Se", "6c", 0, 0, 0.2324], ["Se", "18h", 0.1637, 0.8363, 0.1001]], "relaxed_in": "r²SCAN+rVV10", "starting_structure": "a calculated one from the Alexandria database"}, "ground_state": {"method": "r²SCAN+rVV10", "program": "dft", "energy_above_hull_meV_per_atom": 6, "magnetic_order": "ferromagnetic", "kind_of_order_is_decided_in_this_method": false}, "notes_on_the_results": {"notes": ["In 10²¹ V/m², Vzz comes out as +6.09 (asymmetry 0.00) at U. That isn't given as a value, since the f shell may be partly filled, and this calculation can't be relied on for which of its orbitals are filled.", "The remaining notes are on the crystal's structure and ground state.", "The magnetic order is undecided, since the lowest states are too close to rank with confidence. The spins lie 8.5 Å or more apart and hardly couple, so they would be paramagnetic at all but the lowest temperatures.", "The gap depends on the order: in r²SCAN+rVV10 and on the same k-points, another state, with opposed spins and no net moment, has a gap that is 0.07 eV wider."]}, "run_times": {"this_property": ["r²SCAN+rVV10 single point with electric field gradients (16 atoms, 98 k-points, spin-polarised): 23 s on 16 vCPUs (AMD EPYC)."]}}